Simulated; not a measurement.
{"formula": "Y5IrIn4", "space_group": "P4/mmm", "property": "relaxed structure and formation energy", "method": {"name": "r²SCAN", "program": "dft", "known_error": "On alloys and other crystals with few anions or none in our tests, it missed measured formation enthalpies by 0.05 eV per atom and volumes by 1.5% on average. Its competing phases and elements may have used any of our builds. Put on one zero, their energies agreed within 0.13 meV per atom in nine of ten, but about one magnetic run in fifty ended in another state."}, "notes": ["A learned potential took the relaxation's first steps, and DFT finished it. No distortion of lower symmetry was looked for, except any that an order of spins or orbitals brings, so the crystal may be unstable against one.", "The values with spin–orbit coupling rest on a further run, with no atom moved and the spins started along c. All the others leave it out.", "The hull is built from a list of measured and predicted phases of these elements, in the same method. Most of those were relaxed by a learned potential and then loosely by DFT, which in a few left the potential's cell as it was.", "In our tests the cohesive energies of 22 transition metals missed by 0.4 eV per atom on average, and a compound carries its elements' errors in proportion.", "The states at the Fermi level are averaged over about 0.1 eV.", "A label such as Y1 counts that element's sites, in the structure's order.", "The formation energy is relative to hcp Y (ferromagnetic in r²SCAN, unlike the real metal; the moments lower that metal by about 40 meV per Y atom), fcc Ir and tetragonal In.", "Our list of phases has no other structure of this formula, so none was compared."], "caution": "Some of these results are doubtful; see the notes after them.", "structure": {"cell": {"a": 3.463, "c": 21.005}, "sites": [["Y", "1a", 0, 0, 0], ["Y", "2g", 0, 0, 0.209], ["Y", "2g", 0, 0, 0.4208], ["Ir", "1d", 0.5, 0.5, 0.5], ["In", "2h", 0.5, 0.5, 0.1043], ["In", "2h", 0.5, 0.5, 0.3117]], "relaxed_in": "r²SCAN", "before_relaxation": {"source": "a calculated one from the Alexandria database", "space_group": "P4/mmm", "cell": {"a": 3.512, "c": 20.573}, "sites": [["Y", "1a", 0, 0, 0], ["Y", "2g", 0, 0, 0.2087], ["Y", "2g", 0, 0, 0.42], ["Ir", "1d", 0.5, 0.5, 0.5], ["In", "2h", 0.5, 0.5, 0.1042], ["In", "2h", 0.5, 0.5, 0.3115]]}}, "values": {"formation_energy_eV_per_atom": -0.671, "energy_above_hull_meV_per_atom": 34, "cohesive_energy_eV_per_atom": 4.4, "band_gap_eV": 0.0, "states_at_fermi_level_per_eV_per_atom": 0.45, "unenhanced_sommerfeld_coefficient_mJ_per_K2_per_mol_of_atoms": 1.06, "density_g_per_cm3": 7.23, "volume_Å3_per_atom": 25.19, "magnetic_order": "ferrimagnetic", "kind_of_order_is_decided_in_this_method": false, "net_moment_μB_per_formula_unit": 0.22, "formation_energy_with_spin_orbit_eV_per_atom": -0.669, "band_gap_with_spin_orbit_eV": 0.0, "states_at_fermi_level_with_spin_orbit_per_eV_per_atom": 0.46, "dimensions_of_bonding": 3, "is_polar": false, "nearest_neighbours_Å": {"Y–Ir": 2.96, "Y–In": 3.26}, "neighbours": {"Y1": "8 In at 3.29 Å and 4 Y at 3.46 Å [cuboctahedron]", "Y2": "8 In (4 at 3.26 and 4 at 3.29 Å) and 4 Y at 3.46 Å [cuboctahedron]", "Y3": "4 Ir at 2.96 Å, 5 Y (1 at 3.33 and 4 at 3.46 Å) and 4 In at 3.35 Å", "Ir": "8 Y at 2.96 Å and 4 Ir at 3.46 Å", "In1": "8 Y at 3.29 Å and 4 In at 3.46 Å [cuboctahedron]", "In2": "8 Y (4 at 3.26 and 4 at 3.35 Å) and 4 In at 3.46 Å"}, "shortest_distances_of_other_pairs_Å": {"Ir–In": 3.96}, "lowest_mixture_of_other_formulas": [{"formula": "Y11Ir4In9", "space_group": "Cmmm", "share_of_atoms": 0.6, "formation_energy_eV_per_atom": -0.774, "structure_is_from": "Alexandria"}, {"formula": "Y3In2", "space_group": "I4/mcm", "share_of_atoms": 0.25, "formation_energy_eV_per_atom": -0.592, "structure_is_by_analogy": true}, {"formula": "YIn", "space_group": "Cmcm", "share_of_atoms": 0.15, "formation_energy_eV_per_atom": -0.621, "structure_is_by_analogy": true}], "energy_above_that_mixture_meV_per_atom": 34}, "notes_on_the_results": {"notes": ["The YIn in the mixture lies 17 meV per atom below a measured form, which is in space group Pm-3m (COD 1539397).", "The relaxed crystal is itself among the listed phases, one from Alexandria.", "The magnetic order is undecided, since the lowest states are too close to rank with confidence. DFT often gives a metal weak moments that the real one lacks, so this one's may not be real."]}, "run_times": {"relaxation_and_ground_state": ["The learned potential PET-MAD, first guess at the structure, which DFT may not use (10 atoms): 14 s on 4 vCPUs (AMD EPYC).", "r²SCAN single point, 7 runs (10 atoms): from 10 s (196 k-points, light settings) to 30 s (196 k-points, spin-polarised, light settings) on 4 vCPUs (AMD EPYC), summing to 2.5 min.", "r²SCAN single point, 14 runs (spin-polarised): from 15 s (20 atoms, 128 k-points, light settings) to 1.8 min (40 atoms, 64 k-points, light settings) on 16 vCPUs (AMD EPYC), summing to 7.9 min.", "r²SCAN relaxation (10 atoms, 144 k-points, spin-polarised, 4 steps): 15 s on 16 vCPUs (AMD EPYC).", "r²SCAN single point with band energies (10 atoms, 392 k-points, bands at 100 k-points, spin-polarised): 22 s on 16 vCPUs (AMD EPYC).", "r²SCAN single point with density of states (10 atoms, 98 k-points, 784-point k-mesh for the density of states, spin-polarised): 15 s on 16 vCPUs (AMD EPYC).", "r²SCAN+SOC single point with density of states (10 atoms, 98 k-points, 784-point k-mesh for the density of states): 44 s on 16 vCPUs (AMD EPYC).", "Together these used 2.7 vCPU-hours."]}}